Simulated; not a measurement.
{"material": "Al0.67Sc0.33N with Lu on 12.5% of the cation sites, stress-free", "series": ["Wurtzites with 6 Lu on cation sites, in a cell of 48 formula units, stress-free: the host changes", "Al0.67Sc0.33N with 6 X on cation sites, in a cell of 48 formula units, stress-free: the element X changes", "Al0.67Sc0.33N with n Lu on cation sites, in a cell of 48 formula units, stress-free: the number n changes"], "method": "Plane-wave PAW DFT in our DFT code, with static nuclei, in a neutral periodic cell of 48 formula units, Al26Sc16Lu6N48. Structures were searched with the learned potential PET-MAD, which also proposed the steps, and relaxed on r²SCAN+rVV10's forces at the k-point (¼, ¼, ¼). Values in r²SCAN, PBEsol and LDA are each relaxed again in that functional, on its own lattice, and HSE06's are single points on the r²SCAN+rVV10 structures. Energies, gaps and charges are taken on four k-points that include Γ, after a search for lower electronic states, which also tries spin in the main method, and in the others if the gap is narrow. A gap is between the last filled and the first empty level there, a defect's included. The smooth cutoff is centred at 570 eV, or 510 eV in HSE06. The cell's size and c/a are free, and it keeps its hexagonal shape. The cations are in one fixed quasi-random arrangement. Coordinations are Hoppe's effective ones, with their weighted bond lengths. The dopants' and vacancies' sites aren't searched again in the reversed state, so it can differ in energy. Uniform reversal is a climbing elastic band on which the columns of atoms along c are held in step. The atoms are otherwise free. A barrier is its top over the starting state. That top wasn't tested for a second unstable direction, so a lower way may lie beside it. The polarisation is half the charge that a reversal moves along c, by Berry phases. Those phases, and the images' and the reversed state's energies, are at (¼, ¼, ¼). The steepest slope is the field along c at which the band's own path would run downhill throughout. Nothing is relaxed in a field, so it only estimates the intrinsic coercive field. Real films switch by nuclei and moving walls, at lower fields. The free path holds no atoms, and its barrier depends on the cell's size. It was searched with PET-MAD, on which its way between the saddles rests. The other methods have only the saddle that is highest in the main one.", "known_errors": ["The checks against measurements give mean differences, for r²SCAN+rVV10 unless another method is named. Our marks were set beforehand. A value's is in brackets, and changes between compositions or stresses have to be within 50% of their size, with 80% going the right way.", "The polarisation, against the remanent one of AlScN, AlBN, AlYN, AlGdN, GaScN and ZnMgO films: 7% off on 15 values (mark 10%); the changes are 37% off; 6 of 6 go the right way. This met our marks.", "The steepest slope of a uniform reversal's energy against its polarisation, in stress-free cells, against alloy films' coercive fields: 4.0 times as large on 9 values (mark 50%). This missed our marks. In clamped AlScN it's 6 times. Films switch by nuclei and moving walls.", "That slope's relative changes, against those of coercive fields: the changes are 39% off; 12 of 14 go the right way. This met our marks.", "Barriers have no measured values. Other dopants weren't checked, nor the effects of vacancies.", "VASP's r²SCAN+rVV10 differs by 1% on 6 barriers (of 228 meV per formula unit on average).", "In undoped crystals, on 24 barriers (of 409 meV per formula unit on average), the differences from the RPA are 3% for r²SCAN+rVV10, 4% for r²SCAN, 8% for PBEsol, 4% for LDA and 2% for HSE06.", "The free path is searched twice, the second time harder, and the lower sound one is kept. ", "Our DFT code warns that the Berry phases' mesh is coarse, but 2×2×4 k-points changed 7 polarisations by 0.2% at most.", "Another quasi-random arrangement of the dopants changed 12 uniform barriers by 4% on average, and 19 meV per formula unit at most."], "starting_state": {"r²SCAN+rVV10": {"a_A": 3.357, "c_A": 4.968, "c_over_a": 1.48, "mean_u": 0.4064, "least_and_most_buckling_of_a_column_A": [0.26, 0.61], "volume_per_cation_site_A3": 24.24, "by_element": {"Al": {"coordination": 3.9, "bond_A": 1.914, "bader_charge_e": 2.49}, "Sc": {"coordination": 4.0, "bond_A": 2.094, "bader_charge_e": 1.88}, "Lu": {"coordination": 4.1, "bond_A": 2.174, "bader_charge_e": 1.93}, "N": {"coordination": 3.7, "bond_A": 1.98, "bader_charge_e": -2.22}}}, "gap_eV": {"r²SCAN+rVV10": 3.42, "HSE06": 4.27}}, "uniform_reversal": {"by the layered hexagonal structure": {"motion": "Each buckled layer flattens, and buckles the other way.", "barrier_meV_per_formula_unit": {"r²SCAN+rVV10": 70.7, "r²SCAN": 80.3, "PBEsol": 41.7, "LDA": 34.9, "HSE06": 72.9}, "polarisation_uC_per_cm2": {"r²SCAN+rVV10": 94.4, "r²SCAN": 96.3, "PBEsol": 90.8, "LDA": 88.6}, "steepest_slope_as_a_field_there_and_back_MV_per_cm": {"r²SCAN+rVV10": [10.3, 10.0], "r²SCAN": [11.2, 10.9], "PBEsol": [6.8, 6.5], "LDA": [6.1, 5.7]}, "reversed_state's_energy_meV_per_formula_unit": {"r²SCAN+rVV10": 5.1, "r²SCAN": 5.0, "PBEsol": 4.5, "LDA": 4.8}, "r²SCAN+rVV10": {"anions'_mean_travel_against_the_cations_A": 0.93, "effective_charge_of_an_anion_over_that_travel_e": -3.07, "images": {"charge_switched_uC_per_cm2": [0.0, 6.6, 15.1, 26.5, 42.9, 66.2, 104.8, 127.2, 147.8, 162.7, 173.5, 182.1, 188.9], "energy_meV_per_formula_unit": [0.0, 4.1, 15.6, 33.4, 53.5, 67.0, 69.7, 67.4, 54.8, 36.9, 20.7, 9.2, 5.1], "largest_force_left_eV_per_A": 0.03}}, "top": {"r²SCAN+rVV10": {"a_A": 3.495, "c_A": 4.399, "c_over_a": 1.259, "mean_u": 0.5094, "least_and_most_buckling_of_a_column_A": [-0.06, -0.02], "volume_per_cation_site_A3": 23.27, "by_element": {"Al": {"coordination": 4.3, "bond_A": 1.982, "bader_charge_e": 2.5}, "Sc": {"coordination": 4.8, "bond_A": 2.128, "bader_charge_e": 1.88}, "Lu": {"coordination": 4.9, "bond_A": 2.198, "bader_charge_e": 1.92}, "N": {"coordination": 4.4, "bond_A": 2.047, "bader_charge_e": -2.22}}}, "gap_eV": {"r²SCAN+rVV10": 1.49, "HSE06": 2.29}}}}, "lowest_free_path_found": {"search": "PET-MAD relaxed 10 paths, towards 1 reversed state. The one that was kept, by its r²SCAN+rVV10 top, began as the route by the layered hexagonal structure, taken as a moving front. It has 10 high summits in PET-MAD, of which r²SCAN+rVV10 refined 2.", "barrier_meV_per_formula_unit": {"r²SCAN+rVV10": 51.5, "r²SCAN": 54.0, "HSE06": 51.2}, "r²SCAN+rVV10": {"barrier_eV_per_cell": 2.47, "barrier_over_the_lowest_uniform_one": 0.73, "columns_at_the_top": {"under a fifth of the way": 11, "on their way": 8, "over four fifths of the way": 5}}, "top": {"r²SCAN+rVV10": {"a_A": 3.417, "c_A": 4.746, "c_over_a": 1.389, "mean_u": 0.4811, "least_and_most_buckling_of_a_column_A": [-0.47, 0.49], "volume_per_cation_site_A3": 24.0, "by_element": {"Al": {"coordination": 3.9, "bond_A": 1.918, "bader_charge_e": 2.49}, "Sc": {"coordination": 4.3, "bond_A": 2.118, "bader_charge_e": 1.89}, "Lu": {"coordination": 4.5, "bond_A": 2.201, "bader_charge_e": 1.93}, "N": {"coordination": 3.7, "bond_A": 1.991, "bader_charge_e": -2.22}}}, "gap_eV": {"r²SCAN+rVV10": 2.12, "HSE06": 2.94}}}, "changes": {"from": "AlN with Sc on 33.3% of the cation sites, stress-free", "the barrier to uniform reversal by the layered hexagonal structure, in meV per formula unit": {"r²SCAN+rVV10": -11.1, "r²SCAN": -10.9, "PBEsol": -11.0, "LDA": -11.1, "HSE06": -7.4, "methods_agree_on_the_sign": "yes"}, "the barrier on the lowest free path found, in meV per formula unit": {"r²SCAN+rVV10": -8.5, "r²SCAN": -4.1, "HSE06": -5.7, "methods_agree_on_the_sign": "yes among these, but there is no value in PBEsol and LDA"}, "the polarisation that reverses by the layered hexagonal structure, in μC/cm²": {"r²SCAN+rVV10": -16.1, "r²SCAN": -15.0, "PBEsol": -17.6, "LDA": -20.0, "methods_agree_on_the_sign": "yes"}}, "r²SCAN+rVV10_structure_at_the_top_by_the_layered_hexagonal_structure": {"cell_A": [[10.486, 0.0, 0.0], [0.0, 12.108, 0.0], [0.0, 0.0, 8.798]], "fractional_positions": {"Al": "0.9978 0.0060 0.9742; 0.1639 0.2390 0.9752; 0.9960 0.1573 0.2191; 0.9904 0.0052 0.4734; 0.9934 0.1564 0.7278; 0.1591 0.9268 0.2273; 0.9995 0.4986 0.4696; 0.9951 0.6711 0.7242; 0.1571 0.9237 0.7207; 0.3369 0.1617 0.2208; 0.5015 0.4106 0.2293; 0.5094 0.2447 0.4689; 0.3392 0.5010 0.9758; 0.5006 0.7548 0.9686; 0.5041 0.9206 0.2260; 0.5035 0.7556 0.4792; 0.5065 0.9166 0.7218; 0.8374 0.2383 0.9763; 0.6692 0.1619 0.2298; 0.6673 0.0038 0.4729; 0.8299 0.2357 0.4714; 0.6708 0.1595 0.7191; 0.8319 0.9291 0.2246; 0.6650 0.4985 0.4685; 0.6630 0.6718 0.7230; 0.8330 0.9284 0.7233", "Sc": "0.1745 0.4085 0.2202; 0.0014 0.4971 0.9781; 0.1626 0.7600 0.9708; 0.1628 0.7596 0.4791; 0.3301 0.9940 0.9777; 0.5049 0.2486 0.9827; 0.3388 0.9946 0.4729; 0.3395 0.1605 0.7281; 0.5063 0.4130 0.7175; 0.3383 0.6754 0.2227; 0.3410 0.5037 0.4702; 0.3387 0.6753 0.7260; 0.6667 0.0025 0.9760; 0.8329 0.4005 0.2300; 0.8275 0.7640 0.9702; 0.6571 0.6731 0.2274", "Lu": "0.1623 0.2383 0.4720; 0.1675 0.4147 0.7265; 0.9957 0.6715 0.2260; 0.8336 0.4072 0.7191; 0.6661 0.5018 0.9793; 0.8244 0.7596 0.4809", "N": "0.9959 0.0006 0.2287; 0.1656 0.2305 0.2177; 0.9828 0.1579 0.4780; 0.1608 0.4206 0.4726; 0.9971 0.9999 0.7305; 0.1539 0.2324 0.7388; 0.9986 0.1641 0.9816; 0.1799 0.4096 0.9811; 0.0012 0.4932 0.2301; 0.1691 0.7691 0.2288; 0.9979 0.6580 0.4863; 0.1499 0.9323 0.4783; 0.9982 0.5139 0.7263; 0.1530 0.7624 0.7269; 0.9947 0.6697 0.9720; 0.1510 0.9289 0.9809; 0.3354 0.9993 0.2288; 0.5026 0.2455 0.2340; 0.3528 0.1655 0.4758; 0.5121 0.4058 0.4721; 0.3339 0.9845 0.7269; 0.5172 0.2406 0.7267; 0.3283 0.1668 0.9829; 0.4888 0.4173 0.9854; 0.3473 0.4980 0.2275; 0.4991 0.7674 0.2333; 0.3422 0.6799 0.4800; 0.5168 0.9133 0.4800; 0.3423 0.5051 0.7296; 0.5129 0.7602 0.7266; 0.3425 0.6667 0.9766; 0.5005 0.9083 0.9799; 0.6645 0.0022 0.2350; 0.8343 0.2288 0.2335; 0.6664 0.1640 0.4732; 0.8345 0.4085 0.4722; 0.6648 0.0011 0.7235; 0.8325 0.2254 0.7264; 0.6787 0.1699 0.9872; 0.8395 0.3960 0.9816; 0.6593 0.4937 0.2379; 0.8226 0.7717 0.2262; 0.6503 0.6601 0.4823; 0.8303 0.9382 0.4834; 0.6666 0.5135 0.7191; 0.8287 0.7594 0.7307; 0.6548 0.6786 0.9757; 0.8423 0.9329 0.9767"}}, "notes_on_the_results": {"doubts": ["In PBEsol and LDA no saddle was found near the free path's top, so it has no value there."]}, "run_times": ["one route's r²SCAN+rVV10 relaxations and elastic bands in our DFT code, with starts and steps from PET-MAD (96 atoms): 851 s on 8 vCPUs (AMD EPYC).", "a search for paths with PET-MAD, and its r²SCAN+rVV10 saddles in our DFT code, 2 runs (96 atoms): 3,093 to 4,683 s each on 16 vCPUs (AMD EPYC).", "r²SCAN+rVV10 single points in our DFT code, with a search for lower electronic states and Bader charges (96 atoms): 526 s on 16 vCPUs (Intel Xeon).", "the phases, bands and saddle relaxed again in r²SCAN, in our DFT code, with steps from PET-MAD (96 atoms): 741 s on 8 vCPUs (AMD EPYC).", "r²SCAN single points in our DFT code, with a search for lower electronic states (96 atoms): 218 s on 16 vCPUs (AMD EPYC).", "the phases, bands and saddle relaxed again in PBEsol, in our DFT code, with steps from PET-MAD (96 atoms): 889 s on 8 vCPUs (AMD EPYC).", "PBEsol single points in our DFT code, with a search for lower electronic states (96 atoms): 98 s on 16 vCPUs (AMD EPYC).", "the phases, bands and saddle relaxed again in LDA, in our DFT code, with steps from PET-MAD (96 atoms): 792 s on 8 vCPUs (AMD EPYC).", "LDA single points in our DFT code, with a search for lower electronic states (96 atoms): 102 s on 16 vCPUs (AMD EPYC).", "HSE06 single points in our DFT code, with a search for lower electronic states (96 atoms): 72 s on one H200.", "r²SCAN+rVV10 single points in our DFT code, with a search for lower electronic states and Berry phases (96 atoms): 304 s on 16 vCPUs (AMD EPYC).", "r²SCAN single points in our DFT code, with a search for lower electronic states and Berry phases (96 atoms): 304 s on 16 vCPUs (Intel Xeon).", "PBEsol single points in our DFT code, with a search for lower electronic states and Berry phases (96 atoms): 78 s on 16 vCPUs (AMD EPYC).", "LDA single points in our DFT code, with a search for lower electronic states and Berry phases (96 atoms): 214 s on 16 vCPUs (Intel Xeon)."]}